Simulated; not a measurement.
{"formula": "La4PSeS2", "space_group": "P2/m", "property": "plasma frequency and Fermi velocity", "method": {"name": "r²SCAN+rVV10", "program": "The DFT code and BoltzTraP2 26.3.1", "known_error": "In our tests on 28 metals, its plasma frequencies missed the measured ones by 13% in the median and were mostly too high, most of all in the magnets Fe and FeSn, at 1.7 and 2.6 times the measured."}, "notes": ["BoltzTraP2 interpolated the bands from 5590 irreducible k-points. The sums over the Fermi surface are at 300 K, without spin–orbit coupling. The plasma frequency is Drude's, unscreened. All electrons are taken to have one mean free path λ, which isn't calculated. Correlations that make electrons heavier are left out."], "structure": {"cell": {"a": 7.286, "b": 4.211, "c": 7.334, "beta": 109.36}, "sites": [["La", "2m", 0.2573, 0, 0.7622], ["La", "2n", 0.2503, 0.5, 0.2413], ["P", "1a", 0, 0, 0], ["Se", "1f", 0, 0.5, 0.5], ["S", "1e", 0.5, 0.5, 0], ["S", "1g", 0.5, 0, 0.5]], "relaxed_in": "r²SCAN+rVV10", "starting_structure": "a calculated one from the Alexandria database"}, "values": {"plasma_frequency_eV": 4.08, "rms_fermi_velocity_1e5_m_per_s": 6.25, "resistivity_times_mean_free_path_1e-16_ohm_m2": 19.3, "lowest_plasma_frequency_eV": 3.65, "highest_plasma_frequency_eV": 4.3, "resistivity_times_mean_free_path_along_best_axis_1e-16_ohm_m2": 17.7, "resistivity_times_mean_free_path_along_worst_axis_1e-16_ohm_m2": 23.1}, "ground_state": {"method": "r²SCAN+rVV10", "program": "dft", "energy_above_hull_meV_per_atom": 8, "magnetic_order": "none"}, "notes_on_the_results": {"notes": ["The plasma frequency is 4.30 eV at 8° from a, 4.26 along b and 3.65 at 8° from the normal to the ab plane, with a root mean square of 4.08. On their own k-mesh, these sums have 0.43 states per eV and atom at the Fermi level.", "The resistivity times λ is 17.7 × 10⁻¹⁶ Ω m² at 7° from a, 18.1 along b and 23.1 at 7° from the normal to the ab plane, with a harmonic mean of 19.3."]}, "run_times": {"this_property": ["r²SCAN+rVV10 single point with band energies, 11 runs (8 atoms, 240 k-points): from 10 s (bands at 104 k-points) to 40 s (bands at 1,863 k-points) on 16 vCPUs (AMD EPYC), summing to 4.3 min.", "BoltzTraP2, band interpolation and Boltzmann transport, 4 runs (8 atoms, 4 bands): from 4 s (104 irreducible k-points) to 22 s (2,006 irreducible k-points) on 4 vCPUs (AMD EPYC), summing to 38 s.", "BoltzTraP2, band interpolation and Boltzmann transport (8 atoms, 4 bands, 5,590 irreducible k-points): 94 s on 32 vCPUs (AMD EPYC).", "Together these used 2.0 vCPU-hours."]}}